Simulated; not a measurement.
{"material": "amorphous SiO₂/largely crystalline HfO₂ with an oxide layer of 50% Ga and 50% Zr", "family": "dipole layers between amorphous silica and largely crystalline hafnia", "design": {"dopant": "Zr", "codopant": "Ga", "share": 50}, "added_cations_1e14_per_cm2": {"Ga": 3.63, "Zr": 3.63}, "method": "Learned potentials made this structure. NEP89 quenched the two films, and PET-MAD relaxed them, and then, with every mass set to 25 u, melted the middle of the stack at 5000 K, held it at 3200 K for 4.5 ps, cooled it to 1400 K in 9 ps and then to 100 K, and relaxed it. r²SCAN at 500 eV (PAW, Γ point, dipole correction) then relaxed it for up to 12 steps, towards 0.12 eV/Å. Atoms tagged 0 stayed where the potentials put them, and those tagged 2 moved as one body. The undoped stacks' and crystalline oxides' values were calculated beforehand in the DFT code, with the same PAW files. A threshold shift is the vacuum step of a blank, which is the same stack with a layer of HfO₂, less this stack's.", "check_against_measurements": "This method missed its check: for six elements, differences between mean shifts were 0.32 V off, where 0.25 was allowed and predicting no change gives 0.44. That supports a large change's direction, and not its size. The other quantities are unchecked. No measured shift was compared for Ga. No measured shift was compared for Zr.", "limits": "There is no silicon channel, gate metal or fixed charge, and the layer was put at the interface by hand. The potentials have no explicit long-range electrostatics. PET-MAD's energies favour large dipoles more than r²SCAN's do, so it probably exaggerates differences between layers. The slab's free faces can set its gap. The melt's height is fixed by an assumed volume for each oxide, which the added thickness mostly repeats.", "note": "This is one small glass. Its step scatters from glass to glass by 0.6 to 1.2 V, depending on the layer, so only the mean of many is a prediction. A state's shares are as the DFT code divides it among the atoms, and another division would give other shares.", "zero_of_the_shifts": "The blank only adds HfO₂ to HfO₂, which should shift nothing, yet its vacuum step lies 0.26 ± 0.05 V from that of the stack with no layer, for an unknown cause. So the zero of these shifts is unsure by about that much, and those from the blank were mostly more negative than the measured ones.", "threshold_shift_of_all_cells_V": {"mean": 0.006, "standard_error": 0.062, "cells": 125, "mean_from_the_stack_with_no_layer": 0.278}, "r2SCAN": {"vacuum_step_hafnia_less_silica_eV": -1.813, "slab_gap_eV": 3.751, "highest_filled_state_shares": {"O": 0.93, "Si": 0.07, "Hf": 0.0, "Ga": 0.0, "Zr": 0.0}, "lowest_empty_state_shares": {"O": 0.39, "Si": 0.0, "Hf": 0.59, "Ga": 0.0, "Zr": 0.01}, "threshold_shift_V": 0.424, "largest_force_left_eV_per_angstrom": 0.105, "dopants": {"Ga": {"effective_coordination_number": 3.93, "oxygen_bond_angstrom": 1.846, "share_of_its_oxygens_on_Si": 0.53, "share_of_its_oxygens_on_Hf": 0.47}, "Zr": {"effective_coordination_number": 5.37, "oxygen_bond_angstrom": 2.083, "share_of_its_oxygens_on_Si": 0.3, "share_of_its_oxygens_on_Hf": 0.55}}, "Si_O_Si_bridges": 40, "oxygens_on_one_Si": 15, "O_O_bonds": 0}, "structure_from_the_learned_potentials": {"cell_angstrom": [10.5, 10.5, 29.0], "elements": "O O O Si O O Si Si O O O O O O Si O O Si Si O O O Si O O Si Si Si Si O O O Si Si O O O O O O O O O Si O Si O O O O O O Si Si Si O Si O Si O Si O O Si O Si Si O O O O O O O Hf O O O Hf O O O Hf O O O O Hf Hf Hf O Hf Hf Hf O Hf Hf O Hf O Hf Hf O O O Hf Hf O O O O O Hf O O O Hf O O O Hf Hf O Hf O Hf Hf O O O O O O O O O Hf O O O O O O O O Ga Zr Zr O O O O Ga Ga O Zr O Zr Ga O O O O O O O", "tags": "0010101110110011100001100000111101010111100011001100110001111111000011002121222112111212221121211121112122122111121222122221211111122211222212121111111111111111111111", "positions_angstrom": [[1.993, 1.491, 8.984], [4.124, 2.274, 7.587], [9.71, 1.907, 12.05], [9.264, 4.665, 6.063], [8.74, 9.276, 10.321], [5.684, 2.677, 5.556], [4.89, 9.308, 9.453], [3.994, 3.592, 11.417], [7.941, 1.161, 10.178], [8.797, 4.752, 7.617], [8.807, 1.219, 16.558], [1.041, 5.967, 10.117], [2.145, 7.383, 8.047], [10.11, 0.345, 8.74], [6.7, 4.656, 11.078], [10.498, 9.392, 12.339], [3.376, 3.478, 9.924], [0.971, 0.713, 7.977], [4.201, 2.12, 5.981], [4.209, 0.537, 5.619], [8.827, 8.846, 6.072], [7.409, 3.3, 11.682], [8.636, 0.008, 9.306], [0.707, 1.694, 6.694], [6.186, 9.282, 6.052], [2.077, 8.446, 6.815], [9.853, 7.606, 6.382], [4.667, 9.713, 6.44], [4.916, 0.598, 11.999], [6.145, 6.366, 13.872], [4.703, 2.165, 11.739], [6.758, 4.619, 9.438], [0.854, 7.152, 9.012], [8.595, 2.425, 10.986], [7.365, 2.613, 7.686], [5.147, 4.702, 11.45], [4.688, 10.034, 8.028], [7.53, 8.346, 12.813], [1.183, 6.97, 12.894], [0.772, 8.504, 9.965], [4.131, 0.265, 13.389], [10.065, 7.369, 8.009], [2.804, 2.816, 5.408], [7.881, 3.848, 8.604], [4.475, 10.316, 10.64], [3.279, 6.632, 16.056], [1.689, 9.894, 7.419], [1.978, 3.761, 7.685], [10.066, 5.275, 16.082], [7.443, 5.923, 11.696], [3.549, 8.567, 6.139], [7.71, 10.076, 8.076], [7.164, 9.787, 13.426], [2.849, 4.025, 14.233], [2.926, 2.761, 8.554], [8.186, 3.61, 5.39], [1.425, 3.113, 6.3], [5.351, 7.881, 9.649], [10.025, 8.617, 11.002], [8.56, 10.458, 14.035], [7.485, 6.739, 13.078], [10.417, 4.741, 12.218], [6.475, 0.238, 12.32], [0.426, 6.149, 11.668], [9.304, 6.249, 5.646], [7.235, 2.443, 6.064], [7.643, 9.903, 6.465], [7.726, 0.898, 5.774], [9.021, 3.345, 9.7], [2.974, 4.029, 12.593], [0.268, 4.088, 5.729], [0.856, 7.983, 5.831], [8.209, 4.79, 23.558], [9.285, 8.285, 20.006], [1.665, 3.037, 23.182], [1.034, 6.574, 18.036], [8.207, 1.29, 23.554], [0.194, 10.038, 21.796], [9.58, 8.287, 22.083], [3.998, 1.236, 19.941], [6.713, 8.389, 19.695], [0.192, 3.039, 21.795], [5.29, 8.424, 18.111], [1.459, 1.264, 19.654], [9.26, 4.789, 19.924], [2.916, 10.045, 21.599], [4.027, 8.172, 19.707], [1.666, 10.038, 23.184], [1.666, 6.536, 23.178], [6.916, 6.537, 23.186], [3.998, 4.855, 19.917], [2.5, 2.993, 19.455], [4.332, 8.29, 22.08], [2.582, 10.061, 19.443], [2.96, 8.29, 23.55], [7.838, 10.03, 19.532], [7.708, 6.548, 19.541], [7.443, 7.733, 16.194], [6.912, 3.037, 23.182], [3.958, 10.085, 17.91], [7.845, 3.076, 19.549], [10.424, 4.817, 18.165], [0.517, 1.288, 23.61], [6.407, 9.756, 14.85], [2.96, 4.787, 23.548], [9.58, 1.288, 22.083], [10.408, 1.23, 18.066], [5.769, 8.291, 23.61], [5.442, 3.036, 21.792], [6.036, 6.548, 18.258], [6.706, 1.214, 19.726], [6.554, 10.036, 17.719], [8.074, 9.834, 16.077], [2.918, 6.539, 21.594], [0.92, 2.984, 17.893], [5.444, 6.539, 21.796], [4.327, 1.287, 22.082], [0.519, 4.79, 23.608], [6.339, 4.778, 16.346], [8.168, 10.038, 21.599], [6.915, 10.038, 23.182], [9.578, 4.788, 22.083], [8.21, 8.288, 23.556], [5.224, 4.665, 18.234], [0.519, 8.285, 23.609], [2.554, 6.458, 19.463], [0.025, 8.285, 18.382], [9.909, 8.458, 15.758], [9.027, 6.636, 18.01], [3.446, 5.953, 17.589], [6.404, 2.964, 18.087], [8.166, 6.538, 21.6], [0.194, 6.537, 21.788], [5.768, 4.788, 23.607], [9.065, 9.729, 17.965], [8.837, 3.439, 17.799], [4.331, 4.788, 22.078], [5.766, 1.287, 23.609], [2.913, 3.033, 21.595], [2.958, 1.289, 23.558], [3.336, 5.434, 14.97], [8.164, 3.041, 21.598], [1.517, 8.309, 19.776], [5.446, 10.039, 21.79], [0.911, 0.003, 14.365], [4.661, 1.354, 14.719], [5.21, 1.271, 18.249], [0.912, 8.528, 14.285], [5.882, 1.612, 16.028], [6.7, 4.748, 19.764], [1.449, 4.736, 19.666], [8.479, 3.272, 14.548], [6.155, 6.492, 15.641], [10.131, 0.538, 13.161], [8.772, 6.301, 14.062], [10.003, 4.446, 14.137], [3.798, 2.886, 14.841], [7.519, 2.949, 16.196], [9.032, 6.794, 15.978], [2.148, 7.707, 15.658], [1.068, 10.044, 17.918], [9.63, 7.106, 11.377], [1.3, 3.754, 14.572], [4.682, 7.526, 16.176], [9.275, 1.329, 19.758], [3.901, 2.961, 18.007]]}, "structure_after_r2SCAN": {"cell_angstrom": [10.5, 10.5, 29.0], "elements": "O O O Si O O Si Si O O O O O O Si O O Si Si O O O Si O O Si Si Si Si O O O Si Si O O O O O O O O O Si O Si O O O O O O Si Si Si O Si O Si O Si O O Si O Si Si O O O O O O O Hf O O O Hf O O O Hf O O O O Hf Hf Hf O Hf Hf Hf O Hf Hf O Hf O Hf Hf O O O Hf Hf O O O O O Hf O O O Hf O O O Hf Hf O Hf O Hf Hf O O O O O O O O O Hf O O O O O O O O Ga Zr Zr O O O O Ga Ga O Zr O Zr Ga O O O O O O O", "tags": "0010101110110011100001100000111101010111100011001100110001111111000011002121222112111212221121211121112122122111121222122221211111122211222212121111111111111111111111", "positions_angstrom": [[1.993, 1.491, 8.984], [4.124, 2.274, 7.587], [9.544, 1.967, 12.211], [9.264, 4.665, 6.063], [8.712, 9.264, 10.292], [5.684, 2.677, 5.556], [4.726, 9.241, 9.425], [3.832, 3.499, 11.422], [7.957, 1.129, 10.219], [8.797, 4.752, 7.617], [8.302, 0.921, 16.428], [0.99, 5.953, 10.109], [2.145, 7.383, 8.047], [10.11, 0.345, 8.74], [6.532, 4.56, 10.996], [10.388, 9.37, 12.329], [3.35, 3.495, 9.895], [0.971, 0.713, 7.977], [4.201, 2.12, 5.981], [4.209, 0.537, 5.619], [8.827, 8.846, 6.072], [7.281, 3.254, 11.651], [8.634, 0.004, 9.294], [0.707, 1.694, 6.694], [6.186, 9.282, 6.052], [2.077, 8.446, 6.815], [9.853, 7.606, 6.382], [4.667, 9.713, 6.44], [4.547, 0.434, 11.904], [5.83, 6.224, 13.643], [4.435, 2.03, 11.765], [6.636, 4.507, 9.37], [0.854, 7.152, 9.012], [8.522, 2.427, 11.008], [7.365, 2.613, 7.686], [5.02, 4.56, 11.498], [4.688, 10.034, 8.028], [7.32, 8.198, 12.657], [0.944, 6.858, 12.898], [0.761, 8.492, 9.982], [3.705, 0.031, 13.236], [10.065, 7.369, 8.009], [2.804, 2.816, 5.408], [7.881, 3.848, 8.604], [4.078, 10.213, 10.536], [2.876, 6.394, 15.911], [1.689, 9.894, 7.419], [1.978, 3.761, 7.685], [9.668, 4.935, 15.854], [7.269, 5.874, 11.494], [3.549, 8.567, 6.139], [7.71, 10.076, 8.076], [6.846, 9.612, 13.242], [2.431, 3.798, 14.094], [2.926, 2.761, 8.554], [8.186, 3.61, 5.39], [1.425, 3.113, 6.3], [5.271, 7.855, 9.686], [9.976, 8.584, 10.972], [8.211, 10.295, 13.888], [7.204, 6.604, 12.912], [10.173, 4.661, 12.064], [6.106, 0.038, 12.154], [0.259, 6.076, 11.614], [9.304, 6.249, 5.646], [7.235, 2.443, 6.064], [7.643, 9.903, 6.465], [7.726, 0.898, 5.774], [8.977, 3.352, 9.736], [2.7, 3.92, 12.486], [0.268, 4.088, 5.729], [0.856, 7.983, 5.831], [7.678, 4.437, 23.342], [8.783, 7.917, 19.785], [1.134, 2.684, 22.966], [0.573, 6.224, 17.82], [7.676, 0.938, 23.337], [-0.337, 9.685, 21.58], [9.049, 7.934, 21.867], [3.484, 0.9, 19.726], [6.226, 8.053, 19.499], [-0.339, 2.686, 21.578], [4.826, 8.082, 17.941], [0.955, 0.904, 19.447], [8.768, 4.448, 19.718], [2.386, 9.692, 21.382], [3.534, 7.834, 19.524], [1.135, 9.685, 22.968], [1.135, 6.184, 22.961], [6.386, 6.185, 22.969], [3.498, 4.51, 19.706], [2.002, 2.639, 19.232], [3.801, 7.937, 21.864], [2.102, 9.708, 19.227], [2.429, 7.937, 23.334], [7.348, 9.701, 19.317], [7.248, 6.208, 19.32], [7.054, 7.422, 15.979], [6.382, 2.684, 22.966], [3.499, 9.738, 17.72], [7.358, 2.747, 19.329], [9.95, 4.468, 17.939], [-0.014, 0.936, 23.394], [6.041, 9.496, 14.633], [2.429, 4.434, 23.332], [9.049, 0.935, 21.866], [9.947, 0.848, 17.868], [5.238, 7.939, 23.394], [4.911, 2.684, 21.576], [5.617, 6.215, 18.033], [6.204, 0.872, 19.508], [6.097, 9.682, 17.508], [7.633, 9.522, 15.903], [2.387, 6.187, 21.378], [0.424, 2.624, 17.682], [4.913, 6.187, 21.58], [3.796, 0.934, 21.866], [-0.012, 4.438, 23.392], [5.826, 4.469, 16.112], [7.637, 9.686, 21.383], [6.384, 9.685, 22.966], [9.047, 4.436, 21.867], [7.679, 7.935, 23.34], [4.757, 4.348, 18.043], [-0.012, 7.932, 23.392], [2.055, 6.114, 19.264], [-0.441, 7.934, 18.165], [9.52, 8.156, 15.644], [8.572, 6.278, 17.786], [3.032, 5.707, 17.427], [5.911, 2.648, 17.892], [7.635, 6.185, 21.384], [-0.337, 6.185, 21.572], [5.237, 4.435, 23.391], [8.63, 9.419, 17.79], [8.315, 3.196, 17.576], [3.8, 4.435, 21.862], [5.235, 0.935, 23.392], [2.382, 2.681, 21.379], [2.428, 0.937, 23.342], [2.868, 5.206, 14.832], [7.633, 2.689, 21.382], [1.02, 7.961, 19.574], [4.915, 9.686, 21.573], [0.48, -0.125, 14.534], [4.167, 1.107, 14.581], [4.728, 0.943, 18.034], [0.585, 8.396, 14.272], [5.389, 1.287, 15.876], [6.207, 4.416, 19.57], [0.956, 4.384, 19.444], [8.02, 3.021, 14.398], [5.752, 6.196, 15.419], [9.845, 0.448, 13.208], [8.454, 6.062, 13.874], [9.589, 4.134, 13.891], [3.355, 2.655, 14.721], [7.036, 2.652, 16.0], [8.645, 6.473, 15.769], [1.775, 7.526, 15.634], [0.626, 9.683, 17.706], [9.518, 7.08, 11.278], [0.885, 3.45, 14.346], [4.297, 7.242, 15.971], [8.775, 0.997, 19.548], [3.414, 2.632, 17.802]]}, "run_times": ["melt and quench of 2 cells with the learned potential PET-MAD, 64 runs (166 atoms): 2,154 to 4,766 s each on 4 vCPUs (AMD EPYC, Intel Xeon).", "r²SCAN relaxation, 128 runs (166 atoms): 99 to 749 s each on 16 vCPUs (AMD EPYC, Intel Xeon).", "HSE06 single point, 4 runs (166 atoms): 464 to 892 s each on 16 vCPUs (AMD EPYC, Intel Xeon)."]}